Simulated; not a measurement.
{"formula": "BaCuSF", "space_group": "P4/nmm", "property": "a calculation that gave no result", "of": "the paramagnet's gap, local moments and mass enhancement, from its d electrons' repulsion", "method": {"name": "DFT+DMFT, starting from the crystal as relaxed in r²SCAN", "program": "Quantum ESPRESSO 7.5", "settings": {"double_counting": "following", "bands": "pbesol", "kelvin": 600, "anion_u": true}, "in_general": "Dynamical mean-field theory solves open d shells' density–density repulsion by quantum Monte Carlo, without magnetic order, spin–orbit coupling or correlations between atoms. It starts from DFT, with a fixed U lowering anions' p levels. U is from linear response (±0.5 eV), and J 70% of the atom's. Gaps are mostly within 1 eV of measurement (Fe₂O₃'s is nearly doubled), γ within about threefold. Some Mott insulators stay metallic. This calculation starts from PBEsol's bands. In our tests its gaps on r²SCAN's and PBEsol's bands differed by up to about 0.8 eV, either way. On r²SCAN's its γ was lower in 9 of 10 metals, typically by 15%, and so further below measurement in 8. On r²SCAN's bands over a third of the high-spin oxides of Mn, Fe and Co didn't settle, and so got no values. On PBEsol's, the fluoride MnF₂'s gap is 2 to 4 eV too narrow. Quantum ESPRESSO gives the bands and U. TRIQS gives the orbitals and lattice sums, and w2dynamics the Monte Carlo, which TRIQS repeats. Our own scripts run the loop, fit the self-energy, and derive gaps, masses and γ."}, "notes": ["Its times may leave out other runs that it had begun."], "structure": {"origin_choice": 2, "cell": {"a": 4.092, "c": 9.071}, "sites": [["Ba", "2c", 0.25, 0.25, 0.3209], ["Cu", "2a", 0.75, 0.25, 0], ["S", "2c", 0.25, 0.25, 0.8568], ["F", "2b", 0.75, 0.25, 0.5]], "relaxed_in": "r²SCAN", "starting_structure": "a calculated one from the Materials Project"}, "notes_on_the_results": {"notes": ["In PBEsol without spin, the d shell of Cu has under 0.25 states in the nearest 1.5 eV of the filled bands or of the empty ones. That is this method's cut-off, so it finds no open shell to correlate."]}, "run_times": {"this_calculation": ["Quantum ESPRESSO, PBEsol ground state with its orbital projections (8 atoms): 22 s on 16 vCPUs (AMD EPYC)."]}}